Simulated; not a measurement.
{"formula": "Sc3Ir2Pd", "space_group": "P4/mmm", "property": "electric field gradients and quadrupole couplings", "method": {"name": "r²SCAN", "program": "dft", "known_error": "These runs use's own PAW data, which differ from the ground state's."}, "notes": ["The gradients are for atoms at rest. Vzz is the tensor's principal value of largest size. A coupling is the size of eQVzz/h, for the isotope's tabulated quadrupole moment Q (Stone, IAEA, INDC(NDS)-0833, 2021). A site's number counts its element's sites in the structure's order.", "Spin–orbit coupling is left out, which can move the gradients at and beside Ir. In our tests it moved some heavy elements' by next to nothing, and Bi's in Bi₂Se₃ by over half."], "caution": "Some of these results are doubtful; see the notes after them.", "structure": {"cell": {"a": 3.162, "c": 10.203}, "sites": [["Sc", "1a", 0, 0, 0], ["Sc", "2g", 0, 0, 0.3254], ["Ir", "2h", 0.5, 0.5, 0.1655], ["Pd", "1d", 0.5, 0.5, 0.5]], "relaxed_in": "r²SCAN", "starting_structure": "a calculated one from the Alexandria database"}, "values": {"sites": {"Sc1": {"Vzz_1e21_V_per_m2": -0.98, "asymmetry": 0.0, "isotope": "45Sc", "quadrupole_coupling_size_MHz": 5.22, "highest_NQR_line_MHz": 1.12}, "Sc2": {"Vzz_1e21_V_per_m2": -0.83, "asymmetry": 0.0, "isotope": "45Sc", "quadrupole_coupling_size_MHz": 4.43, "highest_NQR_line_MHz": 0.95}, "Ir": {"Vzz_1e21_V_per_m2": 8.28, "asymmetry": 0.0, "Vzz_axis": "along c", "isotope": "191Ir", "quadrupole_coupling_size_MHz": 163, "highest_NQR_line_MHz": 81.6}, "Pd": {"Vzz_1e21_V_per_m2": null}}}, "ground_state": {"method": "r²SCAN", "program": "dft", "energy_above_hull_meV_per_atom": 7, "magnetic_order": "none"}, "notes_on_the_results": {"notes": ["In 10²¹ V/m², Vzz comes out as −0.18 (asymmetry 0.00) at Pd. That isn't given as a value, since it changes much with the k-points.", "By Löwdin's projections in the DFT code, Ir's d orbitals hold 8.12 electrons, and dxy + dx²−y² − (dxz + dyz)/2 − dz² is −0.09, with z along the axis of Vzz. These counts move charge from anions to cations, so they compare only between sites with like neighbours, and to about 0.03 electron. A positive imbalance makes Vzz more positive, but uneven p orbitals, which aren't counted, often outweigh it.", "The gradient at Ir is less sure than the known error says.", "At Sc1 and Sc2, a coarser mesh of k-points may change the gradient by up to a quarter, or by 0.04 × 10²¹ V/m² where it is small."]}, "run_times": {"this_property": ["r²SCAN single point with electric field gradients (6 atoms, 3,888 k-points): 36 s on 4 vCPUs (Intel Xeon).", "r²SCAN single point with electric field gradients on a coarser k-mesh as a check (6 atoms, 1,800 k-points): 20 s on 4 vCPUs (Intel Xeon).", "r²SCAN single point (6 atoms, 864 k-points): 18 s on 4 vCPUs (AMD EPYC).", "Together these used 4.9 vCPU-minutes."]}}